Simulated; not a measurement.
{"material": "amorphous As₃₉Se₆₁", "family": "infrared chalcogenide glasses", "design": {"base": "Se", "second": "As", "second_percent": 39, "third": null, "third_percent": 0, "fourth": null, "fourth_percent": 0}, "nominal_atomic_percent": {"As": 39.0, "Se": 61.0}, "method": "One cell of this glass, which learned potentials quenched from the melt and DFT then relaxed. One cell's values scatter about the glass's. The melts were cooled under a load, which was chosen to bring six trial glasses near their measured densities. So fast a quench leaves more disorder than a real glass has, and the composition may really crystallise or unmix. VASP then calculated the cells in r²SCAN+rVV10 at one k-point, without spin. A cell counts as relaxed if no force is over 0.15 eV/Å. A learned potential proposes how the ions follow a strain or a field, and directions in which it slides are pinned. That can leave one cell's modulus a fifth too high. The moduli are Voigt's averages, an upper bound. Neighbours are counted within 0.4 Å of the sum of their covalent radii but not across four-membered rings, and their means are over the atoms. The mean bond length averages each kind of bond's median. The formation energy is from the elements' crystals and molecules, whose runs had their own cutoff and k-meshes, with no correction. The electrons' responses are plain r²SCAN's. The spectrum is of independent electrons on a finer mesh, with the empty bands raised by HSE06's shift. Tauc's line is fitted where α is 100,000 to 400,000 per cm. The index is at 1550 nm, from that spectrum alone. The index leaves out the defects' absorption, below the Tauc gap or under 0.25 eV in r²SCAN. A nearly gapless cell's index can be a fifth from the others'.", "check_against_measurements": {"summary": "Against measurements on chalcogenide films and glasses, this method's mean error, and its root-mean-square error in a change, were: density 3% low and 4% (32 cases, and 1 with no value); Young's modulus 14% low and 20% (32 cases); index 7% high and 11% (18 cases); dielectric constant κ 4% high and 24% (8 cases, and 2 with no value); Tauc gap 22% low and 29% (27 cases). Over amorphous materials of all sorts, they were 1% high and 2% for 50 bond lengths, and 1% high and 13% for 53 coordination numbers. Between like materials the Tauc gap did no better than predicting no change. There were too few cases to judge dielectric constant κ. No formation energy or thermal conductivity was compared.", "properties": {"density": {"bar": "met", "least_change_taken_as_resolved": "10%"}, "Young's modulus": {"bar": "missed, with an error in a change of 20%, against a bar of 13% and 44% for predicting no change", "least_change_taken_as_resolved": "22%"}, "refractive index": {"bar": "missed, with an error in a change of 11%, against a bar of 3.5% and 22% for predicting no change", "least_change_taken_as_resolved": "13%"}, "mean bond length": {"bar": "missed, with an error in a change of 2.7% among films, against a bar of 2% and 22% for predicting no change", "least_change_taken_as_resolved": "4%"}, "mean coordination number": {"bar": "missed, with an error in a change of 13% (15% among films), against a bar of 10% and 69% for predicting no change", "least_change_taken_as_resolved": "17%"}}, "failed": {"Tauc gap, between like materials": "an error in a change of 29%, against a bar of 9% and 24% for predicting no change"}}, "atoms_in_the_cell": {"As": 40, "Se": 62}, "density_g_per_cm3": 4.462, "youngs_modulus_gpa": 18.334, "mean_coordination": 2.392, "mean_bond_length_angstrom": 2.424, "formation_energy_ev_per_atom": -0.04, "static_dielectric_constant": 11.349, "refractive_index": 2.881, "tauc_gap_ev": 1.504, "bulk_modulus_gpa": 13.632, "shear_modulus_gpa": 7.185, "electronic_dielectric_constant": 7.864, "hse06_gap_between_levels_at_gamma_ev": 1.304, "failures": [], "structure_from_the_learned_potential": {"cubic_cell_side_angstrom": 14.307, "positions_angstrom": {"As": [[11.291, 0.999, 3.754], [0.768, 8.141, 7.249], [0.14, 14.181, 3.785], [12.032, 6.589, 6.461], [4.593, 10.278, 8.578], [10.695, 6.782, 13.721], [10.371, 10.333, 13.667], [8.543, 8.981, 10.744], [8.28, 12.198, 4.13], [13.428, 14.008, 7.308], [6.568, 5.112, 1.14], [13.112, 0.867, 11.925], [13.618, 8.466, 9.28], [12.144, 4.073, 10.822], [2.144, 7.189, 1.958], [9.209, 8.837, 3.725], [4.18, 2.594, 5.348], [13.468, 5.116, 1.194], [3.398, 8.898, 13.496], [6.072, 6.869, 8.952], [1.191, 4.16, 9.709], [3.756, 5.645, 11.364], [7.9, 0.879, 9.056], [9.638, 13.632, 0.93], [6.749, 13.753, 2.881], [12.887, 3.125, 6.299], [0.31, 11.35, 5.765], [3.122, 5.593, 5.726], [12.293, 11.693, 10.586], [10.778, 5.975, 3.106], [5.673, 11.424, 5.632], [1.473, 12.211, 9.442], [8.104, 9.329, 7.128], [4.048, 13.119, 0.768], [4.914, 13.67, 9.221], [8.676, 2.988, 12.182], [0.098, 1.909, 0.925], [8.244, 13.579, 10.937], [4.137, 9.909, 2.553], [5.091, 2.205, 1.469]], "Se": [[12.482, 12.486, 5.687], [10.013, 5.058, 0.971], [8.139, 1.435, 5.738], [1.551, 9.224, 0.685], [2.613, 10.113, 9.97], [2.586, 6.287, 9.358], [9.245, 2.643, 9.847], [12.832, 10.614, 8.527], [0.949, 0.58, 5.977], [4.77, 8.188, 7.394], [13.801, 9.12, 5.423], [6.081, 3.817, 4.48], [8.16, 10.411, 12.648], [2.323, 6.692, 12.986], [4.414, 0.915, 13.875], [1.05, 11.932, 3.55], [2.812, 14.08, 10.267], [8.666, 6.516, 4.145], [5.987, 9.613, 4.062], [1.807, 0.987, 2.427], [5.668, 1.647, 9.494], [6.356, 12.206, 1.105], [2.751, 8.415, 3.917], [13.091, 6.917, 13.941], [11.291, 8.296, 2.621], [12.008, 2.84, 12.884], [8.285, 7.085, 8.005], [4.893, 13.293, 4.355], [11.794, 9.655, 11.846], [5.244, 6.03, 4.622], [0.104, 6.448, 2.983], [3.415, 11.86, 13.264], [14.02, 1.815, 9.973], [8.942, 13.54, 6.001], [10.935, 4.456, 6.727], [10.159, 9.493, 5.882], [0.718, 0.518, 13.417], [8.826, 10.67, 9.007], [2.413, 3.813, 4.261], [6.14, 8.548, 10.72], [1.066, 4.013, 0.224], [3.471, 11.185, 6.595], [10.244, 12.112, 2.742], [3.875, 3.963, 7.334], [2.815, 3.422, 11.339], [6.548, 4.154, 11.799], [10.419, 5.75, 11.58], [11.593, 1.245, 6.998], [9.102, 2.028, 3.665], [12.788, 2.9, 3.86], [0.052, 5.903, 6.812], [6.995, 5.96, 13.19], [0.234, 12.043, 11.496], [6.043, 12.637, 11.104], [11.195, 1.154, 1.324], [7.928, 0.782, 12.784], [7.386, 2.866, 0.916], [11.143, 12.631, 13.657], [11.624, 7.262, 8.726], [5.086, 8.389, 0.938], [4.298, 4.387, 0.801], [14.057, 5.483, 11.103]]}}, "structure_relaxed_by_dft": {"cubic_cell_side_angstrom": 14.321, "positions_angstrom": {"As": [[11.348, 0.984, 3.89], [0.668, 8.149, 7.197], [0.189, 14.129, 3.775], [12.012, 6.487, 6.538], [4.658, 10.381, 8.335], [10.649, 6.67, 13.752], [10.378, 10.4, 13.696], [8.479, 8.985, 10.692], [8.278, 12.189, 4.106], [13.458, 13.91, 7.279], [6.677, 5.422, 1.172], [13.183, 0.772, 11.96], [13.586, 8.455, 9.287], [12.157, 3.933, 10.845], [2.037, 7.221, 1.931], [9.104, 8.683, 3.876], [4.153, 2.477, 5.551], [13.536, 4.967, 1.226], [3.202, 8.782, 13.369], [6.04, 6.939, 8.785], [1.139, 4.178, 9.626], [3.752, 5.644, 11.249], [7.944, 0.645, 9.327], [9.703, 13.721, 1.022], [6.86, 13.912, 2.854], [12.97, 3.023, 6.431], [0.253, 11.227, 5.728], [3.152, 5.533, 5.818], [12.315, 11.679, 10.606], [10.962, 5.985, 3.085], [5.54, 11.608, 5.366], [1.436, 12.191, 9.258], [8.071, 9.591, 7.161], [4.326, 13.38, 0.438], [4.82, 13.773, 9.114], [8.694, 3.053, 12.318], [0.212, 1.846, 0.958], [8.157, 13.572, 11.425], [3.966, 9.94, 2.423], [5.147, 2.447, 1.658]], "Se": [[12.513, 12.446, 5.594], [10.03, 4.981, 1.033], [8.127, 1.354, 5.855], [1.404, 9.229, 0.567], [2.773, 10.265, 9.871], [2.521, 6.323, 9.293], [9.304, 2.443, 10.022], [12.776, 10.614, 8.519], [0.981, 0.499, 6.0], [4.739, 8.252, 7.226], [13.585, 9.055, 5.432], [6.115, 3.677, 4.704], [8.115, 10.162, 12.774], [2.276, 6.621, 12.947], [4.462, 1.315, 13.927], [1.118, 11.894, 3.56], [2.681, 14.234, 9.959], [8.944, 6.309, 4.368], [5.921, 9.806, 3.816], [1.914, 0.836, 2.403], [5.73, 1.588, 9.632], [6.543, 12.498, 0.9], [2.698, 8.441, 3.875], [13.03, 6.846, 14.1], [11.128, 8.359, 2.589], [12.088, 2.723, 12.949], [8.26, 7.308, 7.924], [4.77, 13.412, 4.001], [11.78, 9.664, 11.867], [5.371, 5.917, 4.868], [0.093, 6.358, 3.01], [4.098, 12.211, 12.681], [14.032, 1.799, 9.984], [8.941, 13.459, 6.057], [11.008, 4.319, 6.938], [10.142, 9.574, 5.926], [0.794, 0.443, 13.435], [8.735, 10.87, 9.148], [2.483, 3.721, 4.351], [6.055, 8.585, 10.606], [1.192, 3.959, 0.314], [3.401, 11.243, 6.411], [10.271, 12.108, 2.763], [3.813, 3.909, 7.472], [2.787, 3.445, 11.266], [6.59, 4.24, 11.896], [10.368, 5.524, 11.636], [11.604, 1.152, 6.983], [9.172, 2.016, 3.816], [12.889, 2.863, 3.983], [0.017, 5.875, 6.87], [7.072, 6.13, 13.165], [0.293, 12.048, 11.384], [5.861, 12.356, 11.067], [11.321, 1.157, 1.424], [7.807, 0.854, 13.065], [7.435, 3.147, 1.126], [10.992, 12.738, 13.521], [11.579, 7.294, 8.767], [4.945, 8.433, 0.806], [4.399, 4.638, 1.006], [14.0, 5.451, 11.057]]}}, "run_times": ["melt and quench on a learned NEP in LAMMPS, and an anneal on PET-MAD-S 1.6, 6 runs (98 to 102 atoms): 662 to 705 s each on 4 vCPUs (Intel Xeon).", "r²SCAN+rVV10 relaxation in VASP, 6 runs (98 to 102 atoms): 417 to 1,875 s each on 16 vCPUs (AMD EPYC, Intel Xeon).", "r²SCAN response to a field in VASP, with no result: 59 s on 16 vCPUs (Intel Xeon).", "r²SCAN+rVV10 elastic constants in VASP, 6 runs (98 to 102 atoms): 742 to 1,023 s each on 16 vCPUs (AMD EPYC, Intel Xeon).", "HSE06 levels in VASP, 4 runs (98 to 102 atoms): 160 to 285 s each on 16 vCPUs (AMD EPYC, Intel Xeon).", "r²SCAN optical spectrum in VASP, 4 runs (98 to 102 atoms): 398 to 866 s each on 16 vCPUs (AMD EPYC, Intel Xeon).", "r²SCAN response to a field in VASP, 3 runs (98 to 102 atoms): 1,648 to 1,952 s each on 16 vCPUs (AMD EPYC, Intel Xeon).", "r²SCAN+rVV10 force constants in VASP, 3 runs (98 to 102 atoms): 415 to 756 s each on 16 vCPUs (AMD EPYC, Intel Xeon)."]}